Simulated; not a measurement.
{"formula": "Ba3Al2Bi4", "space_group": "C2/c", "property": "band gap", "method": {"name": "HSE06, without phonons or spin–orbit coupling, but for the values that name the coupling", "program": "dft", "known_error": "In our tests on 56 compounds of Tl, Pb or Bi, HSE06 without spin–orbit coupling missed the measured gap by 0.5 eV on average, and was usually too wide."}, "notes": ["HSE06's band edges were sought on its k-mesh, at points where the ground state's bands lie at or near their edges, and where its own levels pointed to a narrower gap. So a place that symmetry doesn't fix is usually taken from those bands, and is only rough.", "The change that spin–orbit coupling makes to the gap is from HSE06 made self-consistent with it.", "The gap with the coupling is the one to compare with measurement.", "In our tests on 16 gaps under 4 eV, HSE06 with the coupling was 0.2 eV narrower than measured on average, and it can be 1 eV narrower in an ionic crystal.", "Coordinates of k are in the reciprocal axes of the conventional cell.", "The remaining notes are on the crystal's structure and ground state.", "The ground state's two gaps alone don't show whether spin–orbit coupling has inverted the bands."], "caution": "Some of these results are doubtful; see the notes after them.", "values": {"band_gap_eV": 0.78, "gap_type": "indirect, but nearly direct", "valence_top_at": "Γ", "conduction_bottom_at": "near k = (0.56, 0, 0)", "least_direct_gap_eV": 0.8, "least_direct_gap_at": "Γ", "band_gap_with_spin_orbit_eV": 0.3, "gap_type_with_spin_orbit": "indirect", "least_direct_gap_with_spin_orbit_eV": 0.34}, "structure": {"cell": {"a": 14.538, "b": 11.579, "c": 8.141, "beta": 97}, "sites": [["Ba", "4e", 0, 0.0994, 0.25], ["Ba", "8f", 0.1409, 0.3806, 0.6154], ["Al", "8f", 0.2034, 0.1244, 0.94], ["Bi", "8f", 0.1073, 0.3168, 0.0324], ["Bi", "8f", 0.165, 0.0784, 0.6015]], "relaxed_in": "r²SCAN+rVV10", "starting_structure": "a calculated one from the Alexandria database"}, "ground_state": {"method": "r²SCAN+rVV10", "program": "dft", "energy_above_hull_meV_per_atom": 30, "band_gap_eV": 0.64, "band_gap_with_spin_orbit_eV": 0.22, "magnetic_order": "none"}, "notes_on_the_results": {"notes": ["At their nearest, the two edges' k-points lie 0.24 Å⁻¹ apart.", "In so narrow a gap the coupling may have inverted the bands, which this calculation doesn't check."]}, "run_times": {"this_property": ["HSE06 single point with band energies, 2 runs (18 atoms): 53 s (18 k-points, bands at 6 k-points) and 65 s (3×3×3 k-mesh, bands at 7 k-points) on 32 vCPUs (Intel Xeon).", "HSE06 single point with band energies (18 atoms, 9 k-points, bands at 7 k-points): 19 s on 16 vCPUs (AMD EPYC).", "HSE06+SOC single point with band energies, 3 runs (18 atoms, 18 k-points): from 3.1 min (bands at 1 k-point) to 8.6 min (bands at 5 k-points) on 32 vCPUs (Intel Xeon), summing to 17 min.", "Together these used 10 vCPU-hours."]}}